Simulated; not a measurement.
{"formula": "Cu2MoS4", "space_group": "P-42m", "property": "point defect", "of": {"defect": "Cl on S's site"}, "method": {"name": "DD-RSH-CAM supercell at one k-point, with the atoms held where r²SCAN+rVV10 left them after a search in PBEsol, and corrected for its size, with a higher spin's energy counted from its closed shell's by a second code", "program": "VASP 6.6.1, with our DFT code for the band gap and the permittivities, our DFT code for the energy of a higher spin against its closed shell, and pydefect 0.10.1 for the correction", "known_error": "Seventeen donors' levels were 0.19 eV from measured ones on average, but the six deeper than 0.1 eV were 0.4 off and the worst 1.7. None of those checks against measurement had a state whose energy was counted from its closed shell's by a second code, as one is here."}, "notes": ["Charges from +1 to −1 were calculated, in a supercell of 56 atoms whose images lie 10.7 Å apart. There, at one mean-value k-point, away from Γ, VASP relaxed eleven defect structures with PBEsol, and then, with r²SCAN+rVV10, the best at each charge that the defect held. A relaxation stops, often at its first step in the second functional, once it is predicted to gain under 4 meV more in the first or 8 meV in the second, and that gain is counted. One that runs out of steps may have up to 50 meV left. The size correction (after Kumagai and Oba) uses a static permittivity of 5.0 to 7.7 by axis.", "The remaining notes are on the crystal's structure and ground state.", "r²SCAN+rVV10 puts Cu's and Ag's filled d levels too high, so such a compound's gap is typically 0.6 to 1.1 eV too narrow, and can close."], "caution": "Some of these results are doubtful; see the notes after them.", "structure": {"cell": {"a": 5.36, "c": 5.166}, "sites": [["Cu", "2e", 0.5, 0, 0], ["Mo", "1a", 0, 0, 0], ["S", "4n", 0.2404, 0.2404, 0.2494]], "relaxed_in": "r²SCAN+rVV10", "starting_structure": "a calculated one from the Alexandria database"}, "values": {"host_band_gap_eV": 2.27, "stable_charges": [1, 0, -1], "transition_levels": [{"charges": "+1/0", "above_valence_band_eV": 1.08, "below_conduction_band_eV": 1.19}, {"charges": "0/-1", "above_valence_band_eV": 2.13, "below_conduction_band_eV": 0.14}]}, "ground_state": {"method": "r²SCAN+rVV10", "program": "our DFT code", "energy_above_hull_meV_per_atom": 75, "magnetic_order": "none"}, "notes_on_the_results": {"notes": ["VASP then ran DD-RSH-CAM on three of the defect's structures and on the perfect cell, with the atoms held. Those are the states that were stable in r²SCAN or might become so, and the hybrid hasn't tested any other charge. The valence-band top is the perfect cell's highest level, moved by r²SCAN's step from its k-point to the true top, and the gap of 2.3 eV is DD-RSH-CAM's by our DFT code. DD-RSH-CAM's share of exact exchange falls from 100% at short range to 16% at long range, which is the inverse of the crystal's electronic permittivity, and is half way between at 0.4 Å. Where a band edge is made of d levels whose shell isn't full, DD-RSH-CAM's gap can be far too wide: by 1 to 3 eV in the monoxides from MnO to NiO (Liu et al., 2020, J. Phys.: Condens. Matter 32, 015502). In our tests it is 0.7 eV too wide in TiO₂, whose shell is empty, and in LiCoO₂, whose cobalt has no moment, it is 6.5 eV where HSE06 gives 4.2. In our tests DD-RSH-CAM gives Cu₂O its measured gap, but makes those of CuCl, CuBr and CuI 0.5 to 0.8 eV too wide.", "As the Fermi level rises through the gap, the defect's charge goes from +1 to 0, then −1. (+1/0) lies 1.08 eV above the valence-band top and 1.19 eV below the conduction-band bottom. (0/−1) lies 2.13 eV above the valence-band top and 0.14 eV below the conduction-band bottom.", "At a charge of +1, it has 1 Mo at 2.30 Å and 2 Cu at 2.46 Å, where S had 1 Mo at 2.23 Å and 2 Cu at 2.29 Å. At a charge of 0, with one unpaired electron and 83% of the atoms' spin on one Mo, it has 1 Mo at 2.33 Å and 1 Cu at 2.41 Å, where S had 1 Mo at 2.23 Å and 2 Cu at 2.29 Å (of which 1 Cu is now 2.89 Å away). At a charge of −1, with two unpaired electrons and 68% of the atoms' spin on one Mo, it has 1 Mo at 2.34 Å and 2 Cu at 2.53 to 2.75 Å, where S had 1 Mo at 2.23 Å and 2 Cu at 2.29 Å.", "Where a closed shell's last filled and first empty orbitals lay close in energy and were at least partly localised, our DFT code relaxed it in r²SCAN+rVV10 both without spin and as a triplet. For the charge of −1, where they lay 0.24 eV apart, the triplet was then relaxed in VASP too, and there it lies 0.15 eV lower than the closed shell, and so takes its place. So the spin at −1 is unsure in r²SCAN+rVV10. Our DFT code then ran DD-RSH-CAM on both spins, each held at its own structure in r²SCAN+rVV10. The higher spin's energy is VASP's for the closed shell plus our DFT code's difference, and its atoms' spins are our DFT code's, by Hirshfeld's partition. In DD-RSH-CAM the triplet at −1 is 0.53 eV lower than the closed shell, and takes its place. No state with opposed spins and no net moment was sought.", "At a charge of +1, DD-RSH-CAM leaves a force of 0.8 eV/Å, net of any in the perfect cell, on an atom, so that state might gain up to some tenths of an eV by relaxing.", "Each charge's spin was chosen at a k-point that splits degenerate levels, and in PBEsol unless another came close there or a triplet was run as above, so a higher one may be the true one. Only the nearest neighbours are listed, so longer bonds may be left out.", "The remaining notes are on the crystal's structure and ground state.", "Another structure of this formula, one built by analogy with a form of Cu₂WS₄, in space group I-42m, lies 7 meV per atom below the crystal."]}, "run_times": {"this_property": ["Our DFT code, r²SCAN DFPT permittivity and Born charges with their ground state (7 atoms, 96 k-points, further k-points of its own for the field's response): 29 s on 4 vCPUs (AMD EPYC).", "Our DFT code, RPA@r²SCAN dielectric matrix at one q-point with its ground state (7 atoms, 4 k-points, 1,332 empty bands, 150 eV screening cutoff): 14 s on 16 vCPUs (AMD EPYC).", "Our DFT code, DD-RSH-CAM single point (7 atoms, 108 k-points): 52 s on 16 vCPUs (Intel Xeon).", "Our DFT code, DD-RSH-CAM's screened stand-in single point with band energies (7 atoms, 108 k-points, bands at 7 k-points): 2.5 min on 16 vCPUs (Intel Xeon).", "Our DFT code, r²SCAN single point, 2 runs (7 atoms): 6 s (54 k-points) and 12 s (250 k-points) on 4 vCPUs (AMD EPYC).", "Our DFT code, r²SCAN single point with band energies, 2 runs (7 atoms, 54 k-points): 8 s (bands at 62 k-points) and 10 s (bands at 24 k-points) on 4 vCPUs (AMD EPYC).", "Our DFT code, HSE06 single point with band energies (7 atoms, 108 k-points, bands at 7 k-points): 61 s on 16 vCPUs (AMD EPYC).", "Our DFT code, r²SCAN single point with band energies (7 atoms, 128 k-points, bands at 4 k-points): 7 s on 4 vCPUs (Intel Xeon).", "Our DFT code, r²SCAN DFPT Γ-point phonons, permittivity and Born charges with their ground state (7 atoms, 96 k-points, further k-points of its own for the field's response): 15 s on 16 vCPUs (AMD EPYC).", "pydefect, finite-size charge corrections, 15 runs: 2 to 3 s each on 4 vCPUs, summing to 32 s.", "Our DFT code, r²SCAN+rVV10 relaxation of a supercell's atoms, to compare its spins, 2 runs (56 atoms, 1 k-point): 33 s (1 step) and 3.8 min (spin-polarised, 5 steps) on 4 vCPUs (Intel Xeon).", "Our DFT code, DD-RSH-CAM single point of a supercell, to compare its spins, 2 runs (56 atoms, 1 k-point): 3.8 min and 4.9 min (spin-polarised) on 4 vCPUs (Intel Xeon).", "Its runs, timed or not, include those on the perfect crystal, and the semilocal search for the defect's structures."]}}